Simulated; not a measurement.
{"formula": "Ag2Al13", "space_group": "P-1", "property": "orbital make-up of the electronic states", "method": {"name": "r²SCAN, with Löwdin's projections of the states", "program": "our DFT code", "known_error": "In our tests on 61 crystals, our DFT code and VASP agreed within 0.05 eV on a centre and 1 point on a share nine times in ten, but another choice of orbitals often changes a share by 10 to 60% of itself, and typically moves a centre by 0.1 eV, or by 0.3 for an early metal's d and 0.7 for a metal's p."}, "notes": ["Our DFT code projects the states on free atoms' orbitals, made orthogonal by Löwdin's method, and our own script averages over energy, so counts and shares are approximate.", "A shell's centre is the mean energy of the middle 80% of its filled states, over all its element's atoms, and its marks are the means around their 10% and 90% points. Its count includes its share of the bonds, so a formally empty shell has one too.", "Energies are from the Fermi level, and states are counted down to −12 eV, or −17 for Al 3p. A shell may have gaps between its marks, so its centre is a mean and needn't be a level. Weight in a distant band can pull a mark far out, and the centre too.", "Densities of states are of both spins, and are converged to about 5%, except beside narrow peaks and in dips. Those at the Fermi level are averaged over about 0.1 eV, so beside a steep edge they take in its tail.", "The rest of the states lies in shells that aren't named, such as most elements' outer s, or in no orbital, as between the atoms. Most metals' empty p shells aren't projected on, so their neighbours' counts and shares take in part of that weight."], "values": {"filled_shells": {"Ag 4d": {"electrons_per_atom": 9.7, "centre_eV": -6.06, "lower_mark_eV": -7.0, "upper_mark_eV": -4.5}, "Al 3p": {"electrons_per_atom": 2.1, "centre_eV": -4.48, "lower_mark_eV": -8.9, "upper_mark_eV": -0.9}}, "states_at_the_fermi_level_per_eV_per_atom": 0.35, "mean_states_per_eV_per_atom_in_ranges_from_the_fermi_level": {"−1.5 to 0 eV": 0.33, "−0.3 to 0 eV": 0.35, "0 to 0.3 eV": 0.36, "0 to 1.5 eV": 0.37}, "shares_at_the_fermi_level_percent": {"Al 3p": 62, "Ag 4d": 3, "the rest": 35}, "states_at_the_fermi_level_per_eV_per_atom_of_its_element": {"Ag 4d": 0.083, "Al 3p": 0.25}}, "structure": {"cell": {"a": 4.907, "b": 6.435, "c": 8.448, "alpha": 102.91, "beta": 106.84, "gamma": 97.84}, "sites": [["Ag", "2i", 0.3923, 0.7973, 0.5333], ["Al", "1a", 0, 0, 0], ["Al", "2i", 0.0035, 0.0013, 0.3316], ["Al", "2i", 0.1992, 0.3985, 0.2636], ["Al", "2i", 0.2017, 0.3989, 0.9341], ["Al", "2i", 0.1989, 0.4002, 0.6019], ["Al", "2i", 0.3988, 0.799, 0.8676], ["Al", "2i", 0.4017, 0.7977, 0.1987]], "relaxed_in": "r²SCAN", "starting_structure": "a calculated one from the Alexandria database"}, "ground_state": {"method": "r²SCAN", "program": "our DFT code", "energy_above_hull_meV_per_atom": 38, "magnetic_order": "none"}, "notes_on_the_results": {"notes": ["Within 1.5 eV of the Fermi level the density of states, per eV and atom and averaged over about 0.1 eV, is highest (0.40) at +1.30 eV. Within 1.5 eV of the Fermi level it is lowest (0.30) at −1.30 eV."]}, "run_times": {"this_property": ["Our DFT code, r²SCAN single point with density of states (15 atoms, 240 k-points, 1,386-point k-mesh for the density of states): 58 s on 16 vCPUs (AMD EPYC)."]}}